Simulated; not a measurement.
{"formula": "LiPbScO4", "space_group": "Imma", "property": "orbital make-up of the electronic states", "method": {"name": "r²SCAN, with Löwdin's projections of the states", "program": "our DFT code", "known_error": "In our tests on 61 crystals, our DFT code and VASP agreed within 0.05 eV on a centre and 1 point on a share nine times in ten, but another choice of orbitals often changes a share by 10 to 60% of itself, and typically moves a centre by 0.1 eV, or by 0.3 for an early metal's d and 0.7 for a metal's p."}, "notes": ["Our DFT code projects the states on free atoms' orbitals, made orthogonal by Löwdin's method, and our own script averages over energy, so counts and shares are approximate.", "A shell's centre is the mean energy of the middle 80% of its filled states, over all its element's atoms, and its marks are the means around their 10% and 90% points. Its count includes its share of the bonds, so a formally empty shell has one too.", "What a shell has below the lowest energy that is counted, as in the 2s bands of N, O and F, is left out, so its count can be short.", "Energies are from the valence-band top, and states are counted down to −12 eV, or −17 for Pb 6s. A shell may have gaps between its marks, so its centre is a mean and needn't be a level. Weight in a distant band can pull a mark far out, and the centre too.", "The shares of the highest filled and the lowest empty state are means over any states that are degenerate with them. Those within 0.3 eV can differ, since a flatter band nearby can outweigh that state.", "The rest of the states lies in shells that aren't named, such as most elements' outer s, or in no orbital, as between the atoms. Most metals' empty p shells aren't projected on, so their neighbours' counts and shares take in part of that weight.", "The d shell of Sc is wide enough to take in part of the neighbours' states, so its weight in the filled states can be too high.", "These states are calculated without spin–orbit coupling, which would split Pb 6p.", "The remaining notes are on the crystal's structure and ground state.", "The gap in r²SCAN is typically 20 to 30% too narrow, by our tests."], "structure": {"cell": {"a": 6.287, "b": 6.497, "c": 8.975}, "sites": [["Li", "4e", 0, 0.25, 0.6305], ["Pb", "4a", 0, 0, 0], ["Sc", "4c", 0.25, 0.25, 0.25], ["O", "8h", 0, 0.0312, 0.2408], ["O", "8i", 0.2359, 0.25, 0.0098]], "relaxed_in": "r²SCAN", "starting_structure": "a calculated one from the Alexandria database"}, "values": {"filled_shells": {"Pb 6s": {"electrons_per_atom": 0.9, "centre_eV": -6.53, "lower_mark_eV": -6.9, "upper_mark_eV": -6.1}, "Pb 6p": {"electrons_per_atom": 0.9, "centre_eV": -2.99, "lower_mark_eV": -3.7, "upper_mark_eV": -1.9}, "Sc 3d": {"electrons_per_atom": 1.1, "centre_eV": -2.08, "lower_mark_eV": -4.1, "upper_mark_eV": -1.0}, "O 2p": {"electrons_per_atom": 5.0, "centre_eV": -1.53, "lower_mark_eV": -3.6, "upper_mark_eV": -0.3}}, "shares_within_0.3_eV_of_the_valence_band_top_percent": {"O 2p": 96, "Sc 3d": 1, "the rest": 3}, "shares_within_0.3_eV_of_the_conduction_band_bottom_percent": {"O 2p": 30, "Pb 6s": 30, "Sc 3d": 12, "the rest": 27}, "shares_of_the_highest_filled_state_percent": {"O 2p": 94, "Sc 3d": 2, "the rest": 4}, "shares_of_the_lowest_empty_state_percent": {"Pb 6s": 31, "O 2p": 27, "Sc 3d": 13, "the rest": 30}}, "ground_state": {"method": "r²SCAN", "program": "our DFT code", "energy_above_hull_meV_per_atom": 62, "magnetic_order": "none"}, "run_times": {"this_property": ["Our DFT code, r²SCAN single point with density of states (14 atoms, 5×5×5 k-mesh, 11×11×11 k-mesh for the density of states): 11 s on 16 vCPUs (AMD EPYC)."]}}